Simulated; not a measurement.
{"formula": "Sc6RhAl3", "space_group": "P2_1/m", "property": "orbital make-up of the electronic states", "method": {"name": "r²SCAN, with Löwdin's projections of the states", "program": "our DFT code", "known_error": "In our tests on 61 crystals, our DFT code and VASP agreed within 0.05 eV on a centre and 1 point on a share nine times in ten, but another choice of orbitals often changes a share by 10 to 60% of itself, and typically moves a centre by 0.1 eV, or by 0.3 for an early metal's d and 0.7 for a metal's p."}, "notes": ["Our DFT code projects the states on free atoms' orbitals, made orthogonal by Löwdin's method, and our own script averages over energy, so counts and shares are approximate.", "A shell's centre is the mean energy of the middle 80% of its filled states, over all its element's atoms, and its marks are the means around their 10% and 90% points. Its count includes its share of the bonds, so a formally empty shell has one too.", "Energies are from the Fermi level, and states are counted down to −12 eV, or −17 for Sc 3d and Al 3p. A shell may have gaps between its marks, so its centre is a mean and needn't be a level. Weight in a distant band can pull a mark far out, and the centre too.", "Densities of states are of both spins, and are converged to about 5%, except beside narrow peaks and in dips. Those at the Fermi level are averaged over about 0.1 eV, so beside a steep edge they take in its tail.", "The rest of the states lies in shells that aren't named, such as most elements' outer s, or in no orbital, as between the atoms. Most metals' empty p shells aren't projected on, so their neighbours' counts and shares take in part of that weight.", "The d shell of Sc is wide enough to take in part of the neighbours' states, so its weight in the filled states and at the Fermi level can be too high."], "caution": "The crystal's structure or ground state is in some doubt; see the notes after the results.", "structure": {"cell": {"a": 8.308, "b": 4.814, "c": 10.478, "beta": 109.01}, "sites": [["Sc", "2e", 0.0408, 0.25, 0.4183], ["Sc", "2e", 0.2662, 0.25, 0.0033], ["Sc", "2e", 0.3646, 0.25, 0.3373], ["Sc", "2e", 0.4002, 0.25, 0.638], ["Sc", "2e", 0.6544, 0.25, 0.1887], ["Sc", "2e", 0.8245, 0.25, 0.8342], ["Rh", "2e", 0.5434, 0.25, 0.9088], ["Al", "2e", 0.0982, 0.25, 0.7163], ["Al", "2e", 0.7295, 0.25, 0.5265], ["Al", "2e", 0.9767, 0.25, 0.1246]], "relaxed_in": "r²SCAN", "starting_structure": "a calculated one from the Alexandria database"}, "values": {"filled_shells": {"Sc 3d": {"electrons_per_atom": 1.9, "centre_eV": -1.61, "lower_mark_eV": -4.0, "upper_mark_eV": -0.2}, "Rh 4d": {"electrons_per_atom": 8.4, "centre_eV": -2.94, "lower_mark_eV": -3.6, "upper_mark_eV": -2.1}, "Al 3p": {"electrons_per_atom": 2.6, "centre_eV": -2.32, "lower_mark_eV": -5.1, "upper_mark_eV": -0.8}}, "states_at_the_fermi_level_per_eV_per_atom": 0.69, "mean_states_per_eV_per_atom_in_ranges_from_the_fermi_level": {"−1.5 to 0 eV": 0.65, "−0.3 to 0 eV": 0.61, "0 to 0.3 eV": 0.77, "0 to 1.5 eV": 0.99}, "shares_at_the_fermi_level_percent": {"Sc 3d": 74, "Al 3p": 10, "Rh 4d": 5, "the rest": 11}, "states_at_the_fermi_level_per_eV_per_atom_of_its_element": {"Sc 3d": 0.85, "Rh 4d": 0.32, "Al 3p": 0.24}}, "ground_state": {"method": "r²SCAN", "program": "our DFT code", "energy_above_hull_meV_per_atom": 48, "magnetic_order": "antiferromagnetic", "kind_of_order_is_decided_in_this_method": false}, "notes_on_the_results": {"notes": ["Within 1.5 eV of the Fermi level the density of states, per eV and atom and averaged over about 0.1 eV, is highest (1.16) at the upper end of that range. Within 1.5 eV of the Fermi level it is lowest (0.52) at −0.65 eV.", "The remaining notes are on the crystal's structure and ground state.", "The magnetic order is undecided, since the lowest states are too close to rank with confidence. DFT often gives a metal weak moments that the real one lacks, so this one's may not be real."]}, "run_times": {"this_property": ["Our DFT code, r²SCAN single point with density of states (40 atoms, 120 k-points, 448-point k-mesh for the density of states, spin-polarised): 7.7 min on 16 vCPUs (AMD EPYC)."]}}